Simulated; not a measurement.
{"formula": "ScMnFeC2", "space_group": "I-4m2", "property": "magnetocrystalline anisotropy and orbital moments", "method": {"name": "r²SCAN with spin–orbit coupling, in the projected form, by second variation, summed by tetrahedra", "program": "dft", "known_error": "On 20 ferromagnetic metals in our tests, given their measured structures and orders, it had the measured easy direction for 16 and the anisotropy constant within a factor of two for 10, but another order can reverse its sign. r²SCAN has no unique form for spins that can tilt. On 60 random magnets with small cells, in the DFT code but with smearing, older PAW data and coarser k-meshes, the spin–orbit part in its multicollinear form, which we trust less, differed from the projected form's by a median of 21%, and had the other sign for 6. In the projected form, second variation came within 10% of self-consistent runs for 56 of the 58 of those that had both."}, "notes": ["These values belong to the calculated collinear order, which may well not be the real one, and another order would have others.", "The anisotropy field is 2K/M, the magnetic hardness is √(K/μ₀M²), and the bound on the energy product is for a coercivity as large as that field.", "The anisotropy is for 0 K, and includes the dipolar energy. We haven't tested the orbital moments against measurements.", "The remaining notes are on the crystal's structure and ground state.", "r²SCAN puts the magnetic metals Cr, Fe and Co too low in energy beside many of their compounds, so one that has been made can seem unstable, most of all where that element is among its competing phases.", "r²SCAN can give a metal moments that are too large, or that the real one lacks, and can choose the wrong order."], "structure": {"cell": {"a": 3.325, "c": 9.222}, "sites": [["Sc", "2a", 0, 0, 0], ["Mn", "2c", 0, 0.5, 0.25], ["Fe", "2d", 0, 0.5, 0.75], ["C", "4e", 0, 0, 0.3682]], "relaxed_in": "r²SCAN", "starting_structure": "a guess, made by putting other elements into a known structure and scaling its cell"}, "values": {"anisotropy_constant_MJ_per_m3": 1.01, "anisotropy_energy_meV_per_magnetic_atom": 0.16, "easy_axis": "c", "direction_is_clear_of_the_k_point_error": true, "anisotropy_field_T": 4.1, "magnetic_hardness_parameter": 1.82, "bound_on_the_energy_product_kJ_per_m3": 76, "spin_magnetisation_T": 0.62, "orbital_moments_μB": {"spins along c": {"Sc": 0.001, "Mn": 0.015, "Fe": 0.015}, "spins along a": {"Sc": -0.005, "Mn": 0.019, "Fe": 0.027}}}, "ground_state": {"method": "r²SCAN", "program": "dft", "energy_above_hull_meV_per_atom": 249, "magnetic_order": "ferromagnetic"}, "notes_on_the_results": {"notes": ["Spin–orbit coupling is added to the collinear state by second variation. In r²SCAN the spin moments within atomic spheres are Sc −0.04, Mn 1.82, Fe 0.92, C −0.11 μB. The magnetic atoms are taken to be those of Mn and Fe.", "The easy axis is c. Spins at right angles to it, along a, cost 0.161 meV per magnetic atom more, so K = 1.01 MJ/m³, to within about 0.05 from the k-points and how they are summed.", "In meV per magnetic atom, the energy along a less that along c is made of +0.187 from spin–orbit coupling in second variation with smearing, +0.003 from removing the smearing and −0.029 from the dipolar fields between the atoms (without a sample's shape). Half the change in each element's spin–orbit energy is Sc +0.004, Mn +0.142, Fe +0.038, C +0.000. That splits what two elements cause together equally between them, and would add up to the first part if second order were exact.", "Orbital moments are means over a site's atoms, projected on orthogonalised (Löwdin) atomic orbitals, in second variation, and positive where parallel to the atom's spin.", "The dipolar part is summed over the spin density of the run without spin–orbit coupling. It leaves out each atom's field on itself, taking an atom to be all the points that lie nearest to it. With touching spheres as the atoms, it would be −0.026 meV per magnetic atom, in place of −0.029.", "In its projected form, r²SCAN sees the spin density only along the direction that is being tested, so a tilt of the spins away from that direction has no exchange field.", "The finest k-mesh has 6,912 points. The directions' energies are summed on it by tetrahedra, which have no smearing but converge more slowly with the k-mesh. The density, the spin and orbital moments and the elements' shares have a Gaussian smearing of 0.1 eV. The PAW data and the cutoff, of 561 eV, are the defaults of the DFT code."]}, "run_times": {"this_property": ["r²SCAN single point (5 atoms, 864 k-points, spin-polarised): 19 s on 4 vCPUs (Intel Xeon).", "NumPy and SciPy, dipolar sum over the spin density: 3 s on 4 vCPUs (Intel Xeon).", "r²SCAN single point with force-theorem magnetic anisotropy, continued from the converged state (5 atoms, 864 k-points, 6,912-point k-mesh for the non-self-consistent bands, spin-polarised): 2.5 min on 4 vCPUs (Intel Xeon).", "Together these used 11 vCPU-minutes."]}}